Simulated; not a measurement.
{"series": "A molecule breaks one of a surface atom's bonds (the etchant: Cl₂; the proton's relay: none; the atom's end groups: Cl₂; the atom's bonds to the solid: 2; the earlier steps: 1 × HCl; the kind of bond: one to the solid)", "what_changes": "the surface and its site, and where an atom has unlike bonds the one that breaks", "about": "These values are gathered from the members' own records, and the series may have further members that aren't given here. A pair of members is compared in the methods that have both. The methods disagree on it if two put it in opposite orders, each by more than any stated margin, and it's otherwise too close to tell if one is within that margin. Signs are counted likewise. A percentage is null where the mean size is within the margin. Agreement between methods doesn't show that they're right.", "quantities": [{"quantity": "the barrier from the lowest earlier minimum on the surface to the saddle, in eV", "methods_and_checks": ["Plane-wave PAW DFT on slabs in VASP 6.6.1, with no zero-point terms. A learned potential proposed the structures, r²SCAN+rVV10 converged them, and any other method is a single point on those. Where 17 saddles from the same search were set against experiments, mostly for small molecules on silicon and metals, r²SCAN+rVV10's energy from the gas was off by 0.38 eV on average (70% of their mean size), and too low in 16. Against seven measured activation energies of eliminations from silanes, halodisilanes and germanes in the gas, r²SCAN+rVV10 with zero-point terms was off by 0.18 eV on average (8%), and missed our mark on the changes between like reactions (0.28 eV off, or about 100% of their mean size). On those molecules ωB97M-V (7%) and CCSD(T) (5%) met our marks. The highest step of one atom's removal didn't predict the measured activation energies of eight whole etches of Si and SiO₂, and missed our mark. Three of those, all by halogens or their atoms, had a stage for which no path to a stable product was found, and the other five were off by 0.8 eV on average (about 80%). These checks, and any counts of repeated searches, are from calculations in our DFT code, another code. The quickest 26 of 28 steps that were searched afresh in both codes had the same sort of outcome, though in one a search found only a part of the path. Their r²SCAN+rVV10 barriers and other energies differed by a mean 0.018 eV (under 2%), and by at most 0.05 eV but for two reaction energies (0.13 and 0.28 eV), whose searches probably found different products. The other 2 weren't compared. RPBE has no dispersion term, so can put a state that dispersion binds, as it does a large adsorbed molecule, far too high. The methods' agreement is therefore also counted without it. A value “on a cluster” is a hybrid's on the slab, corrected to the named method on a cluster that is cut from it, and so isn't independent of that hybrid's."], "members": [{"member": "Si(110), with one H on each top Si atom; site 1; (*Si)(*SiH)SiCl₂; bond to *Si (a back bond)", "note": "Its own record lists a doubt. Earlier steps pressed their atoms into a tight place, and the value includes the relief of any strain there.", "r²SCAN+rVV10": 1.25, "HSE06-D3(BJ)": 1.29, "rev-vdW-DF2": 1.18, "RPBE": 1.46, "ωB97M-V on a cluster": 1.37}, {"member": "amorphous SiO₂ with 4.1 OH per nm²; site 1; (*O)₂SiCl₂; bond to *O (a back bond)", "note": "Its value was withheld."}, {"member": "α-cristobalite SiO₂(101) with 4.9 Cl per nm²; site 1; (*O)₂SiCl₂; bond to *O (a back bond)", "note": "Its own record lists a doubt.", "r²SCAN+rVV10": 2.65, "CCSD(T) on a cluster": 3.23, "HSE06-D3(BJ)": 2.91, "rev-vdW-DF2": 2.42, "RPBE": 2.66, "ωB97M-V on a cluster": 3.23}, {"member": "α-cristobalite SiO₂(101) with 4.9 single silanols per nm²; site 1; (*O)₂SiCl₂; bond to *O (a back bond)", "note": "Its own record lists a doubt.", "r²SCAN+rVV10": 2.87, "CCSD(T) on a cluster": 3.44, "HSE06-D3(BJ)": 3.08, "rev-vdW-DF2": 2.62, "RPBE": 2.7, "ωB97M-V on a cluster": 3.42}], "agreement": {"margin": 0.03, "all methods but RPBE and ωB97M-V on a cluster and CCSD(T) on a cluster": {"on_each_member's_sign": {"agree": 3, "disagree": 0}, "on_each_pair's_order": {"agree": 3, "disagree": 0}}, "all methods": {"on_each_member's_sign": {"agree": 3, "disagree": 0}, "on_each_pair's_order": {"agree": 3, "disagree": 0}}, "HSE06-D3(BJ) against r²SCAN+rVV10": {"on_each_member's_sign": {"agree": 3, "disagree": 0}, "on_each_pair's_order": {"agree": 3, "disagree": 0}, "mean_difference": 0.17, "mean_absolute_difference_as_percent_of_the_mean_size": 7.5, "mean_absolute_difference_in_changes_between_members_as_percent_of_their_mean_size": 13.6}, "rev-vdW-DF2 against r²SCAN+rVV10": {"on_each_member's_sign": {"agree": 3, "disagree": 0}, "on_each_pair's_order": {"agree": 3, "disagree": 0}, "mean_difference": -0.183, "mean_absolute_difference_as_percent_of_the_mean_size": 8.1, "mean_absolute_difference_in_changes_between_members_as_percent_of_their_mean_size": 11.1}, "RPBE against r²SCAN+rVV10": {"on_each_member's_sign": {"agree": 3, "disagree": 0}, "on_each_pair's_order": {"agree": 3, "disagree": 0}, "mean_difference": 0.0167, "mean_absolute_difference_as_percent_of_the_mean_size": 5.8, "mean_absolute_difference_in_changes_between_members_as_percent_of_their_mean_size": 23.5}, "ωB97M-V on a cluster against r²SCAN+rVV10": {"on_each_member's_sign": {"agree": 3, "disagree": 0}, "on_each_pair's_order": {"agree": 3, "disagree": 0}, "mean_difference": 0.417, "mean_absolute_difference_as_percent_of_the_mean_size": 18.5, "mean_absolute_difference_in_changes_between_members_as_percent_of_their_mean_size": 28.4}, "CCSD(T) on a cluster against r²SCAN+rVV10": {"on_each_member's_sign": {"agree": 2, "disagree": 0}, "on_each_pair's_order": {"agree": 1, "disagree": 0}, "mean_difference": 0.575, "mean_absolute_difference_as_percent_of_the_mean_size": 20.8, "mean_absolute_difference_in_changes_between_members_as_percent_of_their_mean_size": 4.5}}}, {"quantity": "the largest rise on the whole way from the reactants to the products, any desorption included, in eV", "methods_and_checks": ["Plane-wave PAW DFT on slabs in VASP 6.6.1, with no zero-point terms. A learned potential proposed the structures, r²SCAN+rVV10 converged them, and any other method is a single point on those. Where 17 saddles from the same search were set against experiments, mostly for small molecules on silicon and metals, r²SCAN+rVV10's energy from the gas was off by 0.38 eV on average (70% of their mean size), and too low in 16. Against seven measured activation energies of eliminations from silanes, halodisilanes and germanes in the gas, r²SCAN+rVV10 with zero-point terms was off by 0.18 eV on average (8%), and missed our mark on the changes between like reactions (0.28 eV off, or about 100% of their mean size). On those molecules ωB97M-V (7%) and CCSD(T) (5%) met our marks. The highest step of one atom's removal didn't predict the measured activation energies of eight whole etches of Si and SiO₂, and missed our mark. Three of those, all by halogens or their atoms, had a stage for which no path to a stable product was found, and the other five were off by 0.8 eV on average (about 80%). These checks, and any counts of repeated searches, are from calculations in our DFT code, another code. The quickest 26 of 28 steps that were searched afresh in both codes had the same sort of outcome, though in one a search found only a part of the path. Their r²SCAN+rVV10 barriers and other energies differed by a mean 0.018 eV (under 2%), and by at most 0.05 eV but for two reaction energies (0.13 and 0.28 eV), whose searches probably found different products. The other 2 weren't compared. RPBE has no dispersion term, so can put a state that dispersion binds, as it does a large adsorbed molecule, far too high. The methods' agreement is therefore also counted without it. A value “on a cluster” is a hybrid's on the slab, corrected to the named method on a cluster that is cut from it, and so isn't independent of that hybrid's."], "members": [{"member": "Si(110), with one H on each top Si atom; site 1; (*Si)(*SiH)SiCl₂; bond to *Si (a back bond)", "note": "Its own record lists a doubt. Earlier steps pressed their atoms into a tight place, and the value includes the relief of any strain there.", "r²SCAN+rVV10": 1.25, "HSE06-D3(BJ)": 1.29, "rev-vdW-DF2": 1.18, "RPBE": 1.6, "ωB97M-V on a cluster": 1.37}, {"member": "amorphous SiO₂ with 4.1 OH per nm²; site 1; (*O)₂SiCl₂; bond to *O (a back bond)", "note": "Its value was withheld."}, {"member": "α-cristobalite SiO₂(101) with 4.9 Cl per nm²; site 1; (*O)₂SiCl₂; bond to *O (a back bond)", "note": "Its own record lists a doubt.", "r²SCAN+rVV10": 2.65, "CCSD(T) on a cluster": 3.23, "HSE06-D3(BJ)": 2.91, "rev-vdW-DF2": 2.42, "RPBE": 2.88, "ωB97M-V on a cluster": 3.23}, {"member": "α-cristobalite SiO₂(101) with 4.9 single silanols per nm²; site 1; (*O)₂SiCl₂; bond to *O (a back bond)", "note": "Its own record lists a doubt.", "r²SCAN+rVV10": 2.87, "CCSD(T) on a cluster": 3.44, "HSE06-D3(BJ)": 3.08, "rev-vdW-DF2": 2.62, "RPBE": 2.82, "ωB97M-V on a cluster": 3.42}], "agreement": {"margin": 0.03, "all methods but RPBE and ωB97M-V on a cluster and CCSD(T) on a cluster": {"on_each_member's_sign": {"agree": 3, "disagree": 0}, "on_each_pair's_order": {"agree": 3, "disagree": 0}}, "all methods": {"on_each_member's_sign": {"agree": 3, "disagree": 0}, "on_each_pair's_order": {"agree": 2, "disagree": 1}}, "HSE06-D3(BJ) against r²SCAN+rVV10": {"on_each_member's_sign": {"agree": 3, "disagree": 0}, "on_each_pair's_order": {"agree": 3, "disagree": 0}, "mean_difference": 0.17, "mean_absolute_difference_as_percent_of_the_mean_size": 7.5, "mean_absolute_difference_in_changes_between_members_as_percent_of_their_mean_size": 13.6}, "rev-vdW-DF2 against r²SCAN+rVV10": {"on_each_member's_sign": {"agree": 3, "disagree": 0}, "on_each_pair's_order": {"agree": 3, "disagree": 0}, "mean_difference": -0.183, "mean_absolute_difference_as_percent_of_the_mean_size": 8.1, "mean_absolute_difference_in_changes_between_members_as_percent_of_their_mean_size": 11.1}, "RPBE against r²SCAN+rVV10": {"on_each_member's_sign": {"agree": 3, "disagree": 0}, "on_each_pair's_order": {"agree": 2, "disagree": 1}, "mean_difference": 0.177, "mean_absolute_difference_as_percent_of_the_mean_size": 9.3, "mean_absolute_difference_in_changes_between_members_as_percent_of_their_mean_size": 24.7}, "ωB97M-V on a cluster against r²SCAN+rVV10": {"on_each_member's_sign": {"agree": 3, "disagree": 0}, "on_each_pair's_order": {"agree": 3, "disagree": 0}, "mean_difference": 0.417, "mean_absolute_difference_as_percent_of_the_mean_size": 18.5, "mean_absolute_difference_in_changes_between_members_as_percent_of_their_mean_size": 28.4}, "CCSD(T) on a cluster against r²SCAN+rVV10": {"on_each_member's_sign": {"agree": 2, "disagree": 0}, "on_each_pair's_order": {"agree": 1, "disagree": 0}, "mean_difference": 0.575, "mean_absolute_difference_as_percent_of_the_mean_size": 20.8, "mean_absolute_difference_in_changes_between_members_as_percent_of_their_mean_size": 4.5}}}, {"quantity": "the saddle's energy from the gas, in eV", "methods_and_checks": ["Plane-wave PAW DFT on slabs in VASP 6.6.1, with no zero-point terms. A learned potential proposed the structures, r²SCAN+rVV10 converged them, and any other method is a single point on those. Where 17 saddles from the same search were set against experiments, mostly for small molecules on silicon and metals, r²SCAN+rVV10's energy from the gas was off by 0.38 eV on average (70% of their mean size), and too low in 16. Against seven measured activation energies of eliminations from silanes, halodisilanes and germanes in the gas, r²SCAN+rVV10 with zero-point terms was off by 0.18 eV on average (8%), and missed our mark on the changes between like reactions (0.28 eV off, or about 100% of their mean size). On those molecules ωB97M-V (7%) and CCSD(T) (5%) met our marks. The highest step of one atom's removal didn't predict the measured activation energies of eight whole etches of Si and SiO₂, and missed our mark. Three of those, all by halogens or their atoms, had a stage for which no path to a stable product was found, and the other five were off by 0.8 eV on average (about 80%). These checks, and any counts of repeated searches, are from calculations in our DFT code, another code. The quickest 26 of 28 steps that were searched afresh in both codes had the same sort of outcome, though in one a search found only a part of the path. Their r²SCAN+rVV10 barriers and other energies differed by a mean 0.018 eV (under 2%), and by at most 0.05 eV but for two reaction energies (0.13 and 0.28 eV), whose searches probably found different products. The other 2 weren't compared. RPBE has no dispersion term, so can put a state that dispersion binds, as it does a large adsorbed molecule, far too high. The methods' agreement is therefore also counted without it. A value “on a cluster” is a hybrid's on the slab, corrected to the named method on a cluster that is cut from it, and so isn't independent of that hybrid's."], "members": [{"member": "Si(110), with one H on each top Si atom; site 1; (*Si)(*SiH)SiCl₂; bond to *Si (a back bond)", "note": "Its own record lists a doubt. Earlier steps pressed their atoms into a tight place, and the value includes the relief of any strain there.", "r²SCAN+rVV10": 1.01, "HSE06-D3(BJ)": 1.04, "rev-vdW-DF2": 0.92, "RPBE": 1.6, "ωB97M-V on a cluster": 1.13}, {"member": "amorphous SiO₂ with 4.1 OH per nm²; site 1; (*O)₂SiCl₂; bond to *O (a back bond)", "note": "Its value was withheld."}, {"member": "α-cristobalite SiO₂(101) with 4.9 Cl per nm²; site 1; (*O)₂SiCl₂; bond to *O (a back bond)", "note": "Its own record lists a doubt.", "r²SCAN+rVV10": 2.37, "CCSD(T) on a cluster": 2.96, "HSE06-D3(BJ)": 2.62, "rev-vdW-DF2": 2.15, "RPBE": 2.88, "ωB97M-V on a cluster": 2.95}, {"member": "α-cristobalite SiO₂(101) with 4.9 single silanols per nm²; site 1; (*O)₂SiCl₂; bond to *O (a back bond)", "note": "Its own record lists a doubt.", "r²SCAN+rVV10": 2.48, "CCSD(T) on a cluster": 3.09, "HSE06-D3(BJ)": 2.73, "rev-vdW-DF2": 2.27, "RPBE": 2.82, "ωB97M-V on a cluster": 3.08}], "agreement": {"margin": 0.03, "all methods but RPBE and ωB97M-V on a cluster and CCSD(T) on a cluster": {"on_each_member's_sign": {"agree": 3, "disagree": 0}, "on_each_pair's_order": {"agree": 3, "disagree": 0}}, "all methods": {"on_each_member's_sign": {"agree": 3, "disagree": 0}, "on_each_pair's_order": {"agree": 2, "disagree": 1}}, "HSE06-D3(BJ) against r²SCAN+rVV10": {"on_each_member's_sign": {"agree": 3, "disagree": 0}, "on_each_pair's_order": {"agree": 3, "disagree": 0}, "mean_difference": 0.177, "mean_absolute_difference_as_percent_of_the_mean_size": 9.0, "mean_absolute_difference_in_changes_between_members_as_percent_of_their_mean_size": 15.0}, "rev-vdW-DF2 against r²SCAN+rVV10": {"on_each_member's_sign": {"agree": 3, "disagree": 0}, "on_each_pair's_order": {"agree": 3, "disagree": 0}, "mean_difference": -0.173, "mean_absolute_difference_as_percent_of_the_mean_size": 8.9, "mean_absolute_difference_in_changes_between_members_as_percent_of_their_mean_size": 8.8}, "RPBE against r²SCAN+rVV10": {"on_each_member's_sign": {"agree": 3, "disagree": 0}, "on_each_pair's_order": {"agree": 2, "disagree": 1}, "mean_difference": 0.48, "mean_absolute_difference_as_percent_of_the_mean_size": 24.6, "mean_absolute_difference_in_changes_between_members_as_percent_of_their_mean_size": 17.0}, "ωB97M-V on a cluster against r²SCAN+rVV10": {"on_each_member's_sign": {"agree": 3, "disagree": 0}, "on_each_pair's_order": {"agree": 3, "disagree": 0}, "mean_difference": 0.433, "mean_absolute_difference_as_percent_of_the_mean_size": 22.2, "mean_absolute_difference_in_changes_between_members_as_percent_of_their_mean_size": 32.7}, "CCSD(T) on a cluster against r²SCAN+rVV10": {"on_each_member's_sign": {"agree": 2, "disagree": 0}, "on_each_pair's_order": {"agree": 1, "disagree": 0}, "mean_difference": 0.6, "mean_absolute_difference_as_percent_of_the_mean_size": 24.7, "mean_absolute_difference_in_changes_between_members_as_percent_of_their_mean_size": 18.2}}}, {"quantity": "the adsorption energy, in eV", "methods_and_checks": ["Plane-wave PAW DFT on slabs in VASP 6.6.1, with no zero-point terms. A learned potential proposed the structures, r²SCAN+rVV10 converged them, and any other method is a single point on those. Where 17 saddles from the same search were set against experiments, mostly for small molecules on silicon and metals, r²SCAN+rVV10's energy from the gas was off by 0.38 eV on average (70% of their mean size), and too low in 16. Against seven measured activation energies of eliminations from silanes, halodisilanes and germanes in the gas, r²SCAN+rVV10 with zero-point terms was off by 0.18 eV on average (8%), and missed our mark on the changes between like reactions (0.28 eV off, or about 100% of their mean size). On those molecules ωB97M-V (7%) and CCSD(T) (5%) met our marks. The highest step of one atom's removal didn't predict the measured activation energies of eight whole etches of Si and SiO₂, and missed our mark. Three of those, all by halogens or their atoms, had a stage for which no path to a stable product was found, and the other five were off by 0.8 eV on average (about 80%). These checks, and any counts of repeated searches, are from calculations in our DFT code, another code. The quickest 26 of 28 steps that were searched afresh in both codes had the same sort of outcome, though in one a search found only a part of the path. Their r²SCAN+rVV10 barriers and other energies differed by a mean 0.018 eV (under 2%), and by at most 0.05 eV but for two reaction energies (0.13 and 0.28 eV), whose searches probably found different products. The other 2 weren't compared. RPBE has no dispersion term, so can put a state that dispersion binds, as it does a large adsorbed molecule, far too high. The methods' agreement is therefore also counted without it. A value “on a cluster” is a hybrid's on the slab, corrected to the named method on a cluster that is cut from it, and so isn't independent of that hybrid's."], "members": [{"member": "Si(110), with one H on each top Si atom; site 1; (*Si)(*SiH)SiCl₂; bond to *Si (a back bond)", "note": "Its own record lists a doubt. Earlier steps pressed their atoms into a tight place, and the value includes the relief of any strain there.", "r²SCAN+rVV10": -0.24, "HSE06-D3(BJ)": -0.25, "rev-vdW-DF2": -0.26, "RPBE": 0.14, "ωB97M-V on a cluster": -0.23}, {"member": "amorphous SiO₂ with 4.1 OH per nm²; site 1; (*O)₂SiCl₂; bond to *O (a back bond)", "note": "Its own record lists a doubt.", "r²SCAN+rVV10": -0.47, "CCSD(T) on a cluster": -0.45, "HSE06-D3(BJ)": -0.47, "rev-vdW-DF2": -0.46, "RPBE": 0.12, "ωB97M-V on a cluster": -0.46}, {"member": "α-cristobalite SiO₂(101) with 4.9 Cl per nm²; site 1; (*O)₂SiCl₂; bond to *O (a back bond)", "note": "Its own record lists a doubt.", "r²SCAN+rVV10": -0.28, "CCSD(T) on a cluster": -0.27, "HSE06-D3(BJ)": -0.29, "rev-vdW-DF2": -0.27, "RPBE": 0.22, "ωB97M-V on a cluster": -0.29}, {"member": "α-cristobalite SiO₂(101) with 4.9 single silanols per nm²; site 1; (*O)₂SiCl₂; bond to *O (a back bond)", "note": "Its own record lists a doubt.", "r²SCAN+rVV10": -0.39, "CCSD(T) on a cluster": -0.35, "HSE06-D3(BJ)": -0.35, "rev-vdW-DF2": -0.36, "RPBE": 0.11, "ωB97M-V on a cluster": -0.34}], "agreement": {"margin": 0.03, "all methods but RPBE and ωB97M-V on a cluster and CCSD(T) on a cluster": {"on_each_member's_sign": {"agree": 4, "disagree": 0}, "on_each_pair's_order": {"agree": 5, "disagree": 0, "too_close_to_tell": 1}}, "all methods": {"on_each_member's_sign": {"agree": 0, "disagree": 4}, "on_each_pair's_order": {"agree": 2, "disagree": 1, "too_close_to_tell": 3}}, "HSE06-D3(BJ) against r²SCAN+rVV10": {"on_each_member's_sign": {"agree": 4, "disagree": 0}, "on_each_pair's_order": {"agree": 6, "disagree": 0}, "mean_difference": 0.005, "mean_absolute_difference_as_percent_of_the_mean_size": 4.3, "mean_absolute_difference_in_changes_between_members_as_percent_of_their_mean_size": 20.0}, "rev-vdW-DF2 against r²SCAN+rVV10": {"on_each_member's_sign": {"agree": 4, "disagree": 0}, "on_each_pair's_order": {"agree": 5, "disagree": 0, "too_close_to_tell": 1}, "mean_difference": 0.0075, "mean_absolute_difference_as_percent_of_the_mean_size": 5.1, "mean_absolute_difference_in_changes_between_members_as_percent_of_their_mean_size": 18.8}, "RPBE against r²SCAN+rVV10": {"on_each_member's_sign": {"agree": 0, "disagree": 4}, "on_each_pair's_order": {"agree": 2, "disagree": 1, "too_close_to_tell": 3}, "mean_difference": 0.492, "mean_absolute_difference_as_percent_of_the_mean_size": 142.8, "mean_absolute_difference_in_changes_between_members_as_percent_of_their_mean_size": 78.7}, "ωB97M-V on a cluster against r²SCAN+rVV10": {"on_each_member's_sign": {"agree": 4, "disagree": 0}, "on_each_pair's_order": {"agree": 6, "disagree": 0}, "mean_difference": 0.015, "mean_absolute_difference_as_percent_of_the_mean_size": 5.8, "mean_absolute_difference_in_changes_between_members_as_percent_of_their_mean_size": 22.5}, "CCSD(T) on a cluster against r²SCAN+rVV10": {"on_each_member's_sign": {"agree": 3, "disagree": 0}, "on_each_pair's_order": {"agree": 3, "disagree": 0}, "mean_difference": 0.0233, "mean_absolute_difference_as_percent_of_the_mean_size": 6.1, "mean_absolute_difference_in_changes_between_members_as_percent_of_their_mean_size": 15.8}}}, {"quantity": "the reaction energy, in eV", "methods_and_checks": ["Plane-wave PAW DFT on slabs in VASP 6.6.1, with no zero-point terms. A learned potential proposed the structures, r²SCAN+rVV10 converged them, and any other method is a single point on those. Where 17 saddles from the same search were set against experiments, mostly for small molecules on silicon and metals, r²SCAN+rVV10's energy from the gas was off by 0.38 eV on average (70% of their mean size), and too low in 16. Against seven measured activation energies of eliminations from silanes, halodisilanes and germanes in the gas, r²SCAN+rVV10 with zero-point terms was off by 0.18 eV on average (8%), and missed our mark on the changes between like reactions (0.28 eV off, or about 100% of their mean size). On those molecules ωB97M-V (7%) and CCSD(T) (5%) met our marks. The highest step of one atom's removal didn't predict the measured activation energies of eight whole etches of Si and SiO₂, and missed our mark. Three of those, all by halogens or their atoms, had a stage for which no path to a stable product was found, and the other five were off by 0.8 eV on average (about 80%). These checks, and any counts of repeated searches, are from calculations in our DFT code, another code. The quickest 26 of 28 steps that were searched afresh in both codes had the same sort of outcome, though in one a search found only a part of the path. Their r²SCAN+rVV10 barriers and other energies differed by a mean 0.018 eV (under 2%), and by at most 0.05 eV but for two reaction energies (0.13 and 0.28 eV), whose searches probably found different products. The other 2 weren't compared. RPBE has no dispersion term, so can put a state that dispersion binds, as it does a large adsorbed molecule, far too high. The methods' agreement is therefore also counted without it. A value “on a cluster” is a hybrid's on the slab, corrected to the named method on a cluster that is cut from it, and so isn't independent of that hybrid's."], "members": [{"member": "Si(110), with one H on each top Si atom; site 1; (*Si)(*SiH)SiCl₂; bond to *Si (a back bond)", "note": "Its own record lists a doubt. Earlier steps pressed their atoms into a tight place, and the value includes the relief of any strain there.", "r²SCAN+rVV10": -4.35, "HSE06-D3(BJ)": -4.11, "rev-vdW-DF2": -4.02, "RPBE": -3.74, "ωB97M-V on a cluster": -4.39}, {"member": "amorphous SiO₂ with 4.1 OH per nm²; site 1; (*O)₂SiCl₂; bond to *O (a back bond)", "note": "Its own record lists a doubt.", "r²SCAN+rVV10": 0.94, "CCSD(T) on a cluster": 1.08, "HSE06-D3(BJ)": 0.99, "rev-vdW-DF2": 0.89, "RPBE": 1.29, "ωB97M-V on a cluster": 1.02}, {"member": "α-cristobalite SiO₂(101) with 4.9 Cl per nm²; site 1; (*O)₂SiCl₂; bond to *O (a back bond)", "note": "Its own record lists a doubt.", "r²SCAN+rVV10": 1.22, "CCSD(T) on a cluster": 1.37, "HSE06-D3(BJ)": 1.29, "rev-vdW-DF2": 1.19, "RPBE": 2.0, "ωB97M-V on a cluster": 1.3}, {"member": "α-cristobalite SiO₂(101) with 4.9 single silanols per nm²; site 1; (*O)₂SiCl₂; bond to *O (a back bond)", "note": "Its own record lists a doubt.", "r²SCAN+rVV10": 1.21, "CCSD(T) on a cluster": 1.35, "HSE06-D3(BJ)": 1.28, "rev-vdW-DF2": 1.18, "RPBE": 1.77, "ωB97M-V on a cluster": 1.29}], "agreement": {"margin": 0.03, "all methods but RPBE and ωB97M-V on a cluster and CCSD(T) on a cluster": {"on_each_member's_sign": {"agree": 4, "disagree": 0}, "on_each_pair's_order": {"agree": 5, "disagree": 0, "too_close_to_tell": 1}}, "all methods": {"on_each_member's_sign": {"agree": 4, "disagree": 0}, "on_each_pair's_order": {"agree": 5, "disagree": 0, "too_close_to_tell": 1}}, "HSE06-D3(BJ) against r²SCAN+rVV10": {"on_each_member's_sign": {"agree": 4, "disagree": 0}, "on_each_pair's_order": {"agree": 5, "disagree": 0, "too_close_to_tell": 1}, "mean_difference": 0.107, "mean_absolute_difference_as_percent_of_the_mean_size": 5.6, "mean_absolute_difference_in_changes_between_members_as_percent_of_their_mean_size": 3.4}, "rev-vdW-DF2 against r²SCAN+rVV10": {"on_each_member's_sign": {"agree": 4, "disagree": 0}, "on_each_pair's_order": {"agree": 5, "disagree": 0, "too_close_to_tell": 1}, "mean_difference": 0.055, "mean_absolute_difference_as_percent_of_the_mean_size": 5.7, "mean_absolute_difference_in_changes_between_members_as_percent_of_their_mean_size": 6.7}, "RPBE against r²SCAN+rVV10": {"on_each_member's_sign": {"agree": 4, "disagree": 0}, "on_each_pair's_order": {"agree": 5, "disagree": 0, "too_close_to_tell": 1}, "mean_difference": 0.575, "mean_absolute_difference_as_percent_of_the_mean_size": 29.8, "mean_absolute_difference_in_changes_between_members_as_percent_of_their_mean_size": 7.9}, "ωB97M-V on a cluster against r²SCAN+rVV10": {"on_each_member's_sign": {"agree": 4, "disagree": 0}, "on_each_pair's_order": {"agree": 5, "disagree": 0, "too_close_to_tell": 1}, "mean_difference": 0.05, "mean_absolute_difference_as_percent_of_the_mean_size": 3.6, "mean_absolute_difference_in_changes_between_members_as_percent_of_their_mean_size": 2.1}, "CCSD(T) on a cluster against r²SCAN+rVV10": {"on_each_member's_sign": {"agree": 3, "disagree": 0}, "on_each_pair's_order": {"agree": 2, "disagree": 0, "too_close_to_tell": 1}, "mean_difference": 0.143, "mean_absolute_difference_as_percent_of_the_mean_size": 12.8, "mean_absolute_difference_in_changes_between_members_as_percent_of_their_mean_size": 3.6}}}]}